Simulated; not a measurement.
{"formula": "Hf2SnN", "space_group": "R3m", "property": "optical response and colour of a metal", "method": {"name": "r²SCAN", "program": "dft", "known_error": "In our tests on 21 metals, its reflectance near 633 nm missed the measured one by 4 percentage points in the median, but by 19 to 28 in copper, TiN and AuAl₂, and in an earlier test by 38 in VN."}, "notes": ["The spectrum is that of independent particles, without local fields or spin–orbit coupling. The free electrons' damping isn't calculated, but taken as 0.1 eV. The transitions between bands are smeared by 0.1 eV, and their lifetimes, which would smooth peaks and dips, are left out.", "A reflectance is a flat surface's at normal incidence, and the colour is that of its mirror reflection in daylight. They and ε are means over polarisations. The film is free-standing and has that mean ε, and the sunlight is AM1.5G. The sphere is far smaller than the wavelength, and a value for a range is a mean over photon energy.", "The lowest plasmon is taken as the first energy at which ε₁ rises through zero with an ε₂ under 2, or under 5 if that zero is sharp. The strongest peak of energy loss can lie far higher. Over 8 eV ε₁ often grazes zero, so the plasmon can be many eV wide, and another zero could have counted. Its energy hasn't been tested against measurement."], "structure": {"cell": {"a": 3.241, "c": 21.905}, "sites": [["Hf", "3a", 0, 0, 0], ["Hf", "3a", 0, 0, 0.2177], ["Sn", "3a", 0, 0, 0.4413], ["N", "3a", 0, 0, 0.6098]], "relaxed_in": "r²SCAN", "starting_structure": "a calculated one from the Alexandria database"}, "values": {"unscreened_plasma_energy_of_free_electrons_eV": 5.29, "least_unscreened_plasma_energy_over_polarisations_eV": 3.24, "polarisation_of_plasmon_and_onset": "across c", "lowest_plasmon_eV": 16.87, "interband_onset_eV": null, "reflectance_percent": {"450 nm": 49, "550 nm": 52, "633 nm": 52, "650 nm": 52}, "permittivity_at_633_nm": {"ε1": 0.3, "ε2": 18}, "interband_ε2": {"0.5 eV": 33, "0.75 eV": 44, "1 eV": 33, "1.25 eV": 26, "1.5 eV": 20, "2 eV": 18, "3 eV": 15, "5 eV": 8.3}, "colour_CIELAB": {"L*": 77, "a*": 1, "b*": 2, "C*": 3}, "sunlight_absorbed_by_an_opaque_piece_percent": 41, "daylight_through_a_10_nm_film_percent": 26, "width_of_hyperbolic_range_eV": 0.0, "absorption_of_a_small_sphere_in_water_um2_per_um3": {"400 to 700 nm": 15, "700 to 1350 nm": 5.7}, "mean_interband_ε2_from_800_to_2500_nm": 33}, "ground_state": {"method": "r²SCAN", "program": "dft", "energy_above_hull_meV_per_atom": 70, "magnetic_order": "none"}, "notes_on_the_results": {"notes": ["The free electrons' plasma energy is 5.29 eV (6.1 across c and 3.2 along c). The plasmon is given for light polarised across c, where the crystal conducts best. That polarisation's ε₁ first rises through zero at 1.88 eV, but with an ε₂ of 15 that is too damped to count as a plasmon. The lowest zero that is sharp, or has little loss, is the plasmon at 16.87 eV.", "Up to 8 eV, the mean ε₂ of the transitions between bands has a local peak of 46 at 0.7 eV. For light polarised across c, the ε₂ of the transitions between bands is already over 1 at 0.3 eV, the lowest energy that is looked at, so no onset is given. A clear window, in which it stays under 1 just above the plasmon, is looked for only where the plasmon lies under 5 eV.", "At 633 nm, by axis, ε is 1.7 + 17i across c and −2.5 + 20i along c. Depending on the polarisation, it reflects 49% across c and 56% along c, a contrast of 7 points.", "The absorption of a small sphere of it in water has no strong, clear peak between 0.5 and 5 eV, but rises to 64 μm² per μm³ by 5 eV. The sphere's plasmon needs ε₁ near −3.5 and a small ε₂.", "From 3.13 eV to 4.76 eV, ε₁ is negative for one polarisation and positive for another, and that is the widest of several such stretches. But to count as hyperbolic it has to be larger in size than ε₂ in both, and no such range is 0.05 eV wide. Within that stretch it comes nearest at 4.52 eV, where ε is −3.0 + 9.3i across c and 4.3 + 13i along c."]}, "run_times": {"this_property": ["r²SCAN single point with independent-particle optics (4 atoms, 968 k-points, 68 bands, k·p interpolation between the k-points): 58 s on 4 vCPUs (AMD EPYC)."]}}